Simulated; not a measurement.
{"material": "amorphous SiO₂/largely crystalline HfO₂ with an oxide layer of 75% Mg and 25% V", "family": "dipole layers between amorphous silica and largely crystalline hafnia", "design": {"dopant": "V", "codopant": "Mg", "share": 75}, "added_cations_1e14_per_cm2": {"Mg": 5.44, "V": 1.81}, "method": "Learned potentials made this structure. NEP89 quenched the two films, and PET-MAD relaxed them, and then, with every mass set to 25 u, melted the middle of the stack at 5000 K, held it at 3200 K for 4.5 ps, cooled it to 1400 K in 9 ps and then to 100 K, and relaxed it. r²SCAN at 500 eV (PAW, Γ point, dipole correction) then relaxed it for up to 12 steps, towards 0.12 eV/Å. Atoms tagged 0 stayed where the potentials put them, and those tagged 2 moved as one body. The undoped stacks' and crystalline oxides' values were calculated beforehand in the DFT code, with the same PAW files. A threshold shift is the vacuum step of a blank, which is the same stack with a layer of HfO₂, less this stack's.", "check_against_measurements": "This method missed its check: for six elements, differences between mean shifts were 0.32 V off, where 0.25 was allowed and predicting no change gives 0.44. That supports a large change's direction, and not its size. The other quantities are unchecked. No measured shift was compared for V.", "limits": "There is no silicon channel, gate metal or fixed charge, and the layer was put at the interface by hand. The potentials have no explicit long-range electrostatics. PET-MAD's energies favour large dipoles more than r²SCAN's do, so it probably exaggerates differences between layers. The slab's free faces can set its gap. The melt's height is fixed by an assumed volume for each oxide, which the added thickness mostly repeats.", "note": "This is one small glass. Its step scatters from glass to glass by 0.6 to 1.2 V, depending on the layer, so only the mean of many is a prediction. A state's shares are as the DFT code divides it among the atoms, and another division would give other shares.", "zero_of_the_shifts": "The blank only adds HfO₂ to HfO₂, which should shift nothing, yet its vacuum step lies 0.26 ± 0.05 V from that of the stack with no layer, for an unknown cause. So the zero of these shifts is unsure by about that much, and those from the blank were mostly more negative than the measured ones.", "threshold_shift_of_all_cells_V": {"mean": -0.298, "standard_error": 0.081, "cells": 127, "mean_from_the_stack_with_no_layer": -0.029}, "r2SCAN": {"vacuum_step_hafnia_less_silica_eV": -1.073, "slab_gap_eV": 1.841, "highest_filled_state_shares": {"O": 0.92, "Si": 0.0, "Hf": 0.07, "Mg": 0.0, "V": 0.0}, "lowest_empty_state_shares": {"O": 0.26, "Si": 0.0, "Hf": 0.03, "Mg": 0.0, "V": 0.7}, "threshold_shift_V": -0.218, "largest_force_left_eV_per_angstrom": 0.32, "dopants": {"Mg": {"effective_coordination_number": 4.17, "oxygen_bond_angstrom": 2.03, "share_of_its_oxygens_on_Si": 0.4, "share_of_its_oxygens_on_Hf": 0.8}, "V": {"effective_coordination_number": 3.83, "oxygen_bond_angstrom": 1.736, "share_of_its_oxygens_on_Si": 0.0, "share_of_its_oxygens_on_Hf": 1.0}}, "Si_O_Si_bridges": 43, "oxygens_on_one_Si": 10, "O_O_bonds": 0}, "structure_from_the_learned_potentials": {"cell_angstrom": [10.5, 10.5, 29.0], "elements": "O Si O Si O O O Si Si Si Si O O O O O O O Si O O O O O O O O Si Si O O O Si Si Si Si O O O O O Si O Si Si O O Si O O O Si Si Si O O Si O O O O O O O O O O Si Si O O Si O O O Hf Hf O O O O Hf Hf O O Hf O O O Hf Hf O Hf O O O O O O Hf Hf Hf O Hf Hf O O O O O O O O O Hf Hf Hf O O O O Hf Hf O O O Hf O O Hf O Hf Hf O Hf O O O O Hf O O O O O Mg Mg O O O O O Mg O V O O Mg V Mg O O Mg", "tags": "0001110010001000011100110010001011000011000011100001111111001111101111101221112211222212211111211122221112111111111222212222221111212121221222221111111111111111111", "positions_angstrom": [[5.39, 8.342, 6.025], [2.246, 3.444, 6.108], [2.34, 6.485, 8.093], [2.143, 8.401, 12.095], [8.847, 4.824, 10.867], [5.944, 9.844, 12.543], [1.194, 2.421, 5.391], [0.856, 8.887, 6.607], [7.364, 4.444, 10.211], [4.861, 2.137, 6.723], [2.404, 6.354, 6.464], [0.125, 1.775, 7.716], [9.459, 10.292, 10.708], [1.341, 10.381, 6.17], [5.27, 7.155, 8.34], [6.27, 3.005, 6.735], [5.158, 4.375, 8.583], [3.684, 3.265, 10.494], [2.952, 1.902, 11.009], [5.655, 7.123, 12.759], [3.773, 2.955, 5.816], [7.704, 4.504, 8.619], [8.752, 1.666, 16.62], [3.741, 5.741, 11.551], [3.962, 6.274, 6.095], [1.108, 8.76, 8.204], [2.169, 8.099, 10.482], [6.443, 4.4, 7.588], [5.823, 9.786, 6.638], [7.312, 9.922, 6.049], [6.944, 0.47, 10.44], [1.628, 7.661, 5.869], [5.306, 5.681, 12.08], [6.194, 3.18, 13.811], [0.986, 2.712, 8.696], [5.941, 8.342, 9.196], [6.418, 5.698, 6.596], [5.719, 9.681, 8.267], [4.31, 0.937, 11.108], [1.271, 9.623, 12.628], [4.353, 1.982, 8.274], [0.433, 1.247, 6.212], [5.031, 0.62, 6.165], [8.786, 10.09, 6.602], [10.321, 1.712, 16.191], [5.044, 8.386, 10.531], [3.614, 8.755, 12.657], [1.553, 7.498, 9.106], [9.752, 8.802, 6.339], [9.444, 0.815, 5.75], [1.853, 4.984, 5.773], [2.3, 5.471, 12.239], [10.376, 5.15, 10.308], [5.126, 8.525, 12.136], [2.0, 1.856, 12.298], [2.39, 4.646, 13.607], [5.901, 0.737, 11.672], [6.389, 3.053, 10.26], [0.121, 3.906, 9.343], [8.699, 10.322, 8.218], [7.508, 8.51, 9.653], [6.369, 5.548, 10.858], [5.412, 4.445, 13.086], [0.23, 6.584, 9.621], [1.705, 1.693, 9.851], [2.088, 3.343, 7.707], [1.039, 4.905, 11.42], [8.2, 10.049, 9.78], [4.908, 3.05, 9.445], [7.626, 3.663, 14.246], [3.839, 3.042, 17.416], [5.295, 6.881, 6.738], [6.147, 7.891, 16.12], [7.763, 0.513, 23.605], [7.434, 9.263, 21.792], [5.059, 9.358, 19.306], [7.769, 0.698, 18.237], [8.361, 5.444, 18.321], [10.203, 0.518, 23.554], [4.906, 9.269, 21.595], [8.89, 0.458, 19.885], [4.306, 1.409, 16.296], [1.072, 4.013, 22.08], [2.512, 4.012, 23.607], [4.953, 7.518, 23.554], [8.908, 5.763, 23.18], [3.077, 3.409, 19.693], [7.762, 4.013, 23.609], [2.185, 2.263, 21.792], [10.25, 2.1, 19.525], [7.364, 7.338, 17.814], [0.893, 7.469, 20.011], [7.051, 3.901, 18.117], [2.44, 4.763, 16.227], [2.512, 0.512, 23.606], [5.232, 2.901, 15.123], [4.174, 9.8, 15.448], [0.635, 2.383, 17.569], [7.435, 2.264, 21.793], [3.657, 5.762, 23.181], [3.658, 9.261, 23.18], [6.322, 4.014, 22.082], [10.386, 5.721, 14.809], [9.997, 5.945, 19.412], [10.208, 9.348, 19.495], [2.184, 9.263, 21.792], [5.944, 3.944, 19.77], [6.003, 7.487, 19.69], [3.157, 5.924, 18.728], [0.491, 4.032, 19.804], [8.445, 2.746, 18.993], [6.007, 0.587, 19.967], [9.42, 9.983, 17.74], [3.254, 8.255, 19.88], [4.609, 2.228, 19.336], [1.071, 0.513, 22.081], [8.908, 2.264, 23.182], [10.203, 4.018, 23.551], [10.157, 2.27, 21.596], [8.902, 7.723, 19.292], [7.763, 7.513, 23.606], [1.072, 7.513, 22.078], [8.908, 9.263, 23.181], [2.512, 7.512, 23.605], [10.156, 9.272, 21.595], [10.156, 5.772, 21.595], [10.378, 8.822, 16.365], [0.335, 0.218, 15.648], [5.904, 5.471, 17.451], [1.692, 6.184, 14.997], [2.185, 5.762, 21.792], [2.03, 4.117, 18.115], [6.322, 7.513, 22.081], [4.079, 0.501, 18.261], [6.321, 0.512, 22.08], [8.79, 7.677, 16.488], [7.435, 5.762, 21.794], [10.203, 7.518, 23.551], [6.724, 9.424, 18.09], [3.657, 2.262, 23.182], [4.907, 2.269, 21.598], [4.952, 4.017, 23.553], [4.953, 0.515, 23.552], [4.906, 5.772, 21.597], [0.81, 5.908, 17.959], [4.45, 4.756, 16.12], [0.52, 0.493, 11.461], [1.147, 8.687, 17.947], [0.951, 0.488, 19.952], [6.192, 2.059, 17.694], [2.758, 1.443, 15.155], [1.784, 6.947, 12.809], [2.136, 10.092, 14.623], [0.098, 2.732, 14.949], [4.528, 8.166, 16.003], [1.473, 8.218, 15.277], [3.933, 8.234, 17.645], [4.944, 5.772, 19.567], [2.362, 7.492, 18.74], [1.886, 2.793, 14.094], [6.194, 1.9, 12.771], [3.893, 6.734, 15.281], [9.355, 4.181, 14.608]]}, "structure_after_r2SCAN": {"cell_angstrom": [10.5, 10.5, 29.0], "elements": "O Si O Si O O O Si Si Si Si O O O O O O O Si O O O O O O O O Si Si O O O Si Si Si Si O O O O O Si O Si Si O O Si O O O Si Si Si O O Si O O O O O O O O O O Si Si O O Si O O O Hf Hf O O O O Hf Hf O O Hf O O O Hf Hf O Hf O O O O O O Hf Hf Hf O Hf Hf O O O O O O O O O Hf Hf Hf O O O O Hf Hf O O O Hf O O Hf O Hf Hf O Hf O O O O Hf O O O O O Mg Mg O O O O O Mg O V O O Mg V Mg O O Mg", "tags": "0001110010001000011100110010001011000011000011100001111111001111101111101221112211222212211111211122221112111111111222212222221111212121221222221111111111111111111", "positions_angstrom": [[5.39, 8.342, 6.025], [2.246, 3.444, 6.108], [2.34, 6.485, 8.093], [2.157, 8.235, 12.071], [8.89, 4.79, 10.871], [5.908, 9.848, 12.585], [1.194, 2.421, 5.391], [0.856, 8.887, 6.607], [7.403, 4.424, 10.214], [4.861, 2.137, 6.723], [2.404, 6.354, 6.464], [0.125, 1.775, 7.716], [9.489, 10.216, 10.701], [1.341, 10.381, 6.17], [5.27, 7.155, 8.34], [6.27, 3.005, 6.735], [5.158, 4.375, 8.583], [3.678, 3.25, 10.504], [2.955, 1.868, 11.001], [5.736, 7.125, 12.783], [3.773, 2.955, 5.816], [7.704, 4.504, 8.619], [8.438, 1.127, 16.343], [3.894, 5.651, 11.61], [3.962, 6.274, 6.095], [1.108, 8.76, 8.204], [2.239, 8.033, 10.454], [6.443, 4.4, 7.588], [5.823, 9.786, 6.638], [7.312, 9.922, 6.049], [6.988, 0.443, 10.484], [1.628, 7.661, 5.869], [5.439, 5.653, 12.151], [5.999, 3.032, 13.968], [0.986, 2.712, 8.696], [5.941, 8.342, 9.196], [6.418, 5.698, 6.596], [5.719, 9.681, 8.267], [4.375, 0.972, 11.126], [1.215, 9.404, 12.593], [4.353, 1.982, 8.274], [0.433, 1.247, 6.212], [5.031, 0.62, 6.165], [8.786, 10.09, 6.602], [9.996, 1.226, 15.905], [5.076, 8.39, 10.543], [3.614, 8.618, 12.63], [1.553, 7.498, 9.106], [9.752, 8.802, 6.339], [9.444, 0.815, 5.75], [1.853, 4.984, 5.773], [2.412, 5.327, 12.155], [10.412, 5.155, 10.294], [5.144, 8.499, 12.147], [1.996, 1.705, 12.273], [2.366, 4.386, 13.436], [5.945, 0.738, 11.707], [6.394, 3.05, 10.266], [0.121, 3.906, 9.343], [8.699, 10.322, 8.218], [7.514, 8.493, 9.63], [6.448, 5.539, 10.889], [5.672, 4.437, 13.177], [0.209, 6.61, 9.616], [1.732, 1.691, 9.818], [2.088, 3.343, 7.707], [1.2, 4.863, 11.23], [8.22, 10.017, 9.78], [4.908, 3.049, 9.453], [7.164, 3.4, 15.051], [3.538, 2.626, 17.202], [5.295, 6.881, 6.738], [5.827, 7.414, 15.783], [7.398, -0.033, 23.254], [7.07, 8.717, 21.441], [4.713, 8.828, 18.998], [7.373, 0.146, 17.904], [8.068, 4.858, 17.858], [9.839, -0.028, 23.203], [4.541, 8.724, 21.245], [8.511, -0.079, 19.545], [3.993, 0.916, 16.109], [0.707, 3.467, 21.73], [2.147, 3.466, 23.256], [4.588, 6.972, 23.203], [8.544, 5.217, 22.83], [2.732, 2.965, 19.457], [7.398, 3.467, 23.258], [1.82, 1.717, 21.442], [9.818, 1.568, 19.187], [7.016, 6.777, 17.471], [0.53, 6.891, 19.663], [6.762, 3.332, 17.472], [1.99, 4.095, 15.866], [2.148, -0.034, 23.256], [4.702, 2.632, 14.836], [3.867, 9.395, 15.249], [0.296, 1.865, 17.283], [7.07, 1.718, 21.443], [3.292, 5.216, 22.831], [3.293, 8.716, 22.83], [5.957, 3.469, 21.731], [10.13, 5.269, 14.314], [9.626, 5.375, 19.036], [9.822, 8.81, 19.163], [1.82, 8.717, 21.441], [5.64, 3.377, 19.293], [5.647, 6.956, 19.397], [2.828, 5.419, 18.314], [0.123, 3.495, 19.455], [8.022, 2.22, 18.616], [5.681, 0.07, 19.612], [9.001, 9.397, 17.416], [2.873, 7.726, 19.543], [4.289, 1.798, 19.066], [0.706, -0.033, 21.73], [8.544, 1.718, 22.831], [9.839, 3.472, 23.2], [9.793, 1.724, 21.246], [8.542, 7.137, 18.958], [7.398, 6.967, 23.255], [0.708, 6.967, 21.728], [8.543, 8.717, 22.83], [2.148, 6.966, 23.254], [9.792, 8.726, 21.244], [9.791, 5.226, 21.244], [9.979, 8.322, 16.035], [-0.017, -0.267, 15.376], [5.575, 5.012, 17.168], [1.38, 5.746, 14.809], [1.82, 5.216, 21.441], [1.684, 3.573, 17.851], [5.957, 6.967, 21.73], [3.712, 0.041, 17.985], [5.957, -0.033, 21.729], [8.453, 7.095, 16.142], [7.07, 5.216, 21.444], [9.839, 6.972, 23.201], [6.355, 8.86, 17.779], [3.293, 1.716, 22.832], [4.542, 1.723, 21.247], [4.588, 3.471, 23.203], [4.588, -0.031, 23.202], [4.541, 5.226, 21.246], [0.454, 5.378, 17.575], [4.016, 4.336, 15.935], [0.545, 0.383, 11.505], [0.766, 8.163, 17.643], [0.55, -0.047, 19.598], [5.844, 1.462, 17.219], [2.362, 1.047, 15.108], [1.819, 6.764, 12.736], [1.808, 9.724, 14.57], [-0.254, 2.298, 14.703], [4.214, 7.718, 15.728], [1.169, 7.765, 15.094], [3.66, 7.766, 17.355], [4.652, 5.2, 19.174], [1.958, 6.96, 18.436], [1.726, 2.62, 14.175], [6.345, 1.891, 12.822], [3.544, 6.238, 15.112], [9.032, 3.809, 14.65]]}, "run_times": ["melt and quench of 2 cells with the learned potential PET-MAD, 64 runs (163 atoms): 3,228 to 6,364 s each on 4 vCPUs (AMD EPYC, Intel Xeon).", "r²SCAN relaxation, 128 runs (163 atoms): 107 to 753 s each on 16 vCPUs (AMD EPYC, Intel Xeon).", "HSE06 single point, 4 runs (163 atoms): 547 to 902 s each on 16 vCPUs (AMD EPYC, Intel Xeon)."]}